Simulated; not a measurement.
{"material": "amorphous Ge₄₈Se₅₂", "nominal_atomic_percent": {"Ge": 48.0, "Se": 52.0}, "how_its_cells_were_made": "A learned potential (a NEP) cooled 6 melts of about 100 atoms (starting temperature 1200 K) at 0.7 K/ps, under 0.3 GPa, and another, PET-MAD, annealed them. VASP, in r²SCAN+rVV10 without spin, then relaxed each glass's atoms and volume at 0 K. The melts were cooled under a load, which was chosen to bring six trial glasses near their measured densities. So fast a quench leaves more disorder than a real glass has, and the composition may really crystallise or unmix.", "cell": "Number 4 of 6. One cell's values scatter about the glass's.", "atoms_in_the_cell": {"Ge": 48, "Se": 52}, "structure": {"method": "A learned potential's quench, last relaxed in r²SCAN+rVV10 by our DFT code.", "cubic_cell_side_angstrom": 13.749, "positions_angstrom": {"Ge": [[12.71, 2.96, 1.7], [7.32, 7.69, 9.05], [2.85, 7.32, 11.38], [9.99, 1.74, 7.47], [9.69, 9.92, 6.89], [9.4, 13.26, 9.98], [9.07, 5.53, 12.49], [9.62, 3.71, 3.78], [3.41, 2.2, 7.07], [0.39, 8.17, 10.66], [13.39, 8.81, 5.41], [5.61, 7.67, 2.31], [1.88, 5.18, 2.69], [12.1, 4.8, 11.55], [11.94, 11.23, 3.16], [4.97, 5.14, 4.68], [3.43, 6.23, 7.69], [10.16, 5.95, 8.47], [8.69, 8.86, 13.56], [13.43, 10.56, 7.2], [3.89, 9.47, 9.04], [3.99, 1.16, 10.14], [8.58, 3.83, 10.79], [4.7, 12.64, 4.01], [13.61, 2.03, 8.35], [12.26, 7.26, 13.36], [9.29, 1.22, 1.49], [1.13, 8.71, 3.28], [6.3, 12.1, 11.97], [3.63, 9.22, 2.85], [6.99, 1.95, 11.25], [11.46, 11.91, 6.51], [1.62, 1.65, 13.31], [5.68, 5.82, 0.59], [10.43, 5.02, 0.73], [1.25, 12.02, 8.44], [12.41, 0.25, 13.14], [7.72, 12.34, 6.39], [13.27, 11.74, 10.41], [11.45, 5.11, 6.35], [3.01, 2.21, 4.49], [12.91, 9.81, 13.43], [3.07, 4.38, 0.61], [4.24, 1.13, 13.74], [5.84, 11.25, 0.7], [1.8, 3.86, 10.03], [11.37, 11.76, 13.16], [7.41, 1.41, 4.37]], "Se": [[11.09, 5.5, 4.0], [10.23, 11.97, 1.59], [3.54, 10.69, 0.96], [2.9, 6.34, 4.55], [7.84, 10.34, 5.26], [8.15, 11.51, 8.58], [0.81, 3.94, 13.36], [8.74, 7.46, 7.02], [1.19, 0.29, 7.08], [0.85, 3.27, 3.78], [8.38, 3.9, 1.73], [1.79, 8.46, 8.59], [0.09, 0.62, 1.32], [7.16, 7.0, 12.65], [12.92, 12.77, 4.61], [6.66, 6.75, 4.29], [4.86, 3.24, 3.24], [5.12, 4.31, 6.88], [6.4, 12.9, 2.4], [4.57, 9.09, 11.26], [2.76, 0.1, 3.37], [11.49, 13.52, 8.46], [6.29, 1.05, 9.19], [1.02, 10.45, 12.06], [12.11, 2.63, 6.38], [9.33, 0.05, 5.43], [10.97, 1.76, 3.35], [3.4, 6.81, 0.0], [10.73, 3.24, 9.97], [3.86, 5.46, 10.07], [5.73, 0.05, 5.94], [9.75, 11.28, 11.51], [13.35, 6.71, 6.55], [12.33, 9.68, 9.17], [11.24, 9.23, 4.31], [4.1, 10.52, 4.85], [8.17, 3.49, 5.61], [7.79, 5.04, 8.87], [0.26, 0.72, 11.47], [4.85, 2.88, 11.96], [7.22, 9.45, 1.79], [3.69, 11.76, 8.4], [0.14, 6.81, 2.2], [1.59, 3.82, 7.48], [10.58, 7.03, 11.29], [5.29, 8.19, 7.55], [13.65, 5.5, 9.8], [10.84, 2.02, 13.37], [0.15, 10.59, 1.84], [7.48, 0.37, 12.93], [3.94, 13.06, 11.98], [10.3, 7.55, 1.26]]}}, "density": {"method": "The volume that VASP's r²SCAN+rVV10 gave after the learned potential's quench.", "known_error": "It was about 4% under the measured density in 32 chalcogenide glasses and films.", "g_per_cm3": 4.85}, "thermal_conductivity": {"method": "Calculated by the harmonic theory of Allen and Feldman, in r²SCAN+rVV10 without spin, by our plane-wave PAW DFT code. That relaxed the cell's atoms again at its volume, to 0.003 eV/Å, and found its force constants by perturbation theory, at 300 eV and Γ. They were interpolated to 4×4×4 wavevectors, with the long-ranged forces of the Born charges. A mode's diffusivity sums its couplings to the others by the heat flux, and we gave that sum's delta function a Gaussian's standard deviation of 0.4 meV, which is four spacings of the lower half of the modes. The modes have Bose–Einstein statistics, and the structure is frozen at every temperature. Anharmonicity, the long free paths of sound waves, any electrons' heat and a film's interfaces are left out.", "known_error": "It usually reads low, and it failed its check on changes. For about 35 chalcogenide glasses and films at room temperature, it gave a median of about 0.75 of the measured value, and 0.6 to 1.15 for eight in ten. Most bulk selenides read about 0.7, as did Ge₂Sb₂Te₅, the best-measured film, while one laboratory's films and two Te-rich glasses mostly read high. It followed the changes among bulk Ge–Ga–Se glasses, but among like tellurides it did worse than assuming none. Other temperatures are unchecked, and many such glasses soften or crystallise below 600 K.", "at_300_k_w_per_m_k": 0.221, "along_x_y_and_z_at_300_k_w_per_m_k": [0.194, 0.244, 0.224], "by_temperature_w_per_m_k": {"100 K": 0.195, "150 K": 0.21, "200 K": 0.216, "250 K": 0.219, "300 K": 0.221, "400 K": 0.223, "500 K": 0.223, "600 K": 0.224}}, "dielectric_response": {"method": "Perturbation theory in r²SCAN+rVV10 by our DFT code, on one shifted k-point, with the ions' part from the harmonic modes at Γ. One soft mode can dominate that part in a cell.", "known_error": "These weren't checked against measurements, and defect levels in a quenched cell's gap can inflate them. In 99 chalcogenide cells the electronic constant was a median 6% above that of a method in VASP, and the static one 9%. In this cell, the program warned that the k-points may be too few for this response.", "electronic_dielectric_constant": 12.0, "static_dielectric_constant": 23.5, "mean_born_charges_e": {"Ge": 2.18, "Se": -2.02}}, "run_times": ["r²SCAN+rVV10 relaxation, perturbation theory with a field and Allen–Feldman sums in our DFT code (100 atoms): 835 s on 16 vCPUs (AMD EPYC)."]}